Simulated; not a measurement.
{"molecule": "MoCl(NCMe)", "what": "How (acetonitrile)chloromolybdenum ionises, takes up an electron and breaks into ions, in the gas", "formula": "C2H3ClMoN", "ligands": {"NCMe": "acetonitrile"}, "about": "Each species is calculated as one molecule in vacuum, in its lowest form found. Molecules are chosen to fill series, and some have never been made.", "series": ["The ions of MoClL (L neutral), in the gas", "The ions of MoClₙ(NCMe), in the gas", "The ions of MoCl(NCMe)ₙ, in the gas", "Ions by the loss of Cl from MoClL (L neutral), in the gas", "Ions by the loss of Cl from MoClₙ(NCMe), in the gas", "Ions by the loss of Cl from MoCl(NCMe)ₙ, in the gas", "Ions by the loss of L from MoClL (L neutral), in the gas", "Ions by the loss of NCMe from MoClₙ(NCMe), in the gas"], "method": {"program": "PySCF 2.15.1, with density fitting. Our own code converges most of its orbitals, by direct minimisation, moves the atoms, and does some of its sums in a faster order.", "structures": "Relaxed in ωB97X-D3(BJ) and def2-TZVP (def2-SVP on C and H past 12 atoms), with core potentials beyond Kr, and with diffuse s and p functions for an anion. Differences of its forces gave the harmonic vibrations. Hirshfeld's charges and spins rest on spherical, spin-restricted Hartree–Fock atoms in their ground configurations, with fractional fillings.", "search": "A neutral's shapes, conformers and spins were searched with the learned potential OrbMol-v2, and then with DFT. Each ion was relaxed in its likely spins, first in def2-SVP, from the neutral's structure, from forms that the potential proposed and, with up to 8 atoms, from stretched and bent ones. It's the lowest form that any start reached, even if its bonds changed. Other isomers weren't searched for, and may lie lower. Anions were also given a start with an acetonitrile bound side-on. DFT then also relaxed MoCl(NCMe)⁻ and Mo(NCMe)⁻ from the potential's forms with an acetonitrile split into CH3 and CN on the metal. No neutral had such a start, so an affinity to one of those forms includes the energy of its change of bonds. Whatever its spin, such a further form is given only if, with the shared terms, it's over 0.05 eV below the first in ωB97M-V, and below it in another functional too.", "energies": "Differences of single points on those structures, with all electrons and scalar relativity (X2C), in x2c-TZVPPall with diffuse s, p and d functions (on H, x2c-TZVPall with a diffuse s). Each electronic state is the lowest found in ωB97X-D3(BJ), and the other methods start from it. Open shells are unrestricted, and so is a singlet where that was found to lower it. The main method is ωB97M-V, whose VV10 term is added after convergence, and B2GP-PLYP is a double hybrid. Each species has the spin that is lowest in ωB97M-V, unless all three other functionals put another lower. PBE0, and r²SCAN more so, tend to spread a hole or an extra electron too widely, which makes such ions too stable. An anion counts only if it holds its electron, in ωB97M-V and at its own structure, since the energy of one that doesn't depends on the basis.", "CCSD(T)": "On BHandHLYP's determinant of the same state, in x2c-QZVPPall with diffuse s to f functions (on H, x2c-TZVPPall with diffuse s and p). The empty orbitals are cut to the natural ones with fillings over about 10⁻⁴, and MP2 adds the rest. The valence is correlated, with the outer core of groups 1 to 12 and the filled d shell of groups 13 and 14. It isn't extrapolated to a complete basis.", "shared_terms": "Every method's value includes the same spin–orbit shift, from two-component X2C with Boettger's screening, in a split-valence basis, with 30% exact and 70% non-collinear Slater exchange, whose spin part is scaled where a transition metal's spin would otherwise change. In tests that scaling itself lowered a state by up to 0.14 eV (2% of an ionisation energy), and which states had it isn't recorded. The shift can also miss much of a degenerate level's lowering, which matters most in small radicals of heavy metals. Adiabatic values and thresholds are for 0 K, with the same unscaled zero-point energies. Vertical ones have none. An affinity is positive where the anion lies below the neutral.", "neutrals_whose_search_was_refined_in_PBE0-D3(BJ)_in_dft": ["MoCl", "MeCN"]}, "checks_against_measurements": ["On 24 measured vertical ionisation energies of transition metals' compounds (d⁰ and d¹⁰ halides and oxides, metallocenes and two carbonyls), ωB97M-V is off by a mean of 0.22 eV (2.3%), which passes the limit of 5% that was set beforehand, as do its trends. It had no case like this one, so this counts as unchecked.", "On 23 measured adiabatic ionisation energies of transition metals' compounds (small oxides, carbonyls, Cp compounds and three monofluorides), ωB97M-V is off by a mean of 0.22 eV (2.9%), which passes the limit of 5% that was set beforehand, as do its trends. It had no case like this one, so this counts as unchecked.", "On 36 measured adiabatic electron affinities of transition metals' compounds (mostly oxides and carbonyls, with only two halides), ωB97M-V is off by a mean of 0.20 eV (9.8%), which passes the limit of 12% that was set beforehand, as do its trends. It had no case like this one, so this counts as unchecked.", "On 14 measured vertical detachment energies (two thirds of them of metal halides' closed-shell anions), ωB97M-V is off by a mean of 0.13 eV (2.7%), but that is too few to judge. It gave no value for 1 more. Its mean signed error is -2.0%, and its largest is 0.22 eV. Its differences between related molecules are 17% off, and 5 of the 5 that are clearly not zero have the right sign. The other methods' mean errors are PBE0-D3(BJ) 11.1% on 14, r²SCAN-D4 15.0% on 14, B2GP-PLYP-D3(BJ) 5.4% on 14, CCSD(T) 1.2% on 14.", "On 16 measured thresholds of dissociative ionisation (of halomethanes, three hydrides and three carbonyls), ωB97M-V is off by a mean of 0.25 eV (2.1%), which passes the limit of 3% that was set beforehand, as do its trends. It had no case like this one, so this counts as unchecked.", "Vertical affinities and the other thresholds have no check of their own."], "check_of_the_search": "120 of these molecules, of up to 25 atoms, were drawn at random and calculated again from other starts, with twice the search. Of 63 main-group ones, 59 kept their ionisation energies and adiabatic affinity within 0.05 eV (about 0.5% of an ionisation energy), and in 1 a value changed by over 0.2 eV or only one search found the ion. Of 57 with a transition metal, 54 kept their ionisation energies and adiabatic affinity within 0.05 eV (about 0.5% of an ionisation energy), and in none a value changed by over 0.2 eV or only one search found the ion.", "check_in_a_second_code": "Psi4 1.11 repeated ωB97M-V's single points for 56 small molecules drawn at random, from its own first guess and with no search for the electronic state. Of 99 adiabatic ionisation energies and affinities, 88 agree within 0.02 eV (about 0.2% of an ionisation energy, or 1% of an affinity), and 9 differ by over 0.1 eV. In 8 of those Psi4's total energies are the higher, as they would be if it stopped in a higher state. The median difference is 0.3 meV. ", "doubts": ["Some of these results are doubtful; see the notes after them."], "ionisation": {"vertical_ionisation_energy": {"eV": {"ωB97M-V": 6.93, "PBE0-D3(BJ)": 7.16, "r²SCAN-D4": 7.37, "B2GP-PLYP-D3(BJ)": 7.06, "CCSD(T)": 7.17}, "agreement": "They agree on its sign, and span 0.44 eV (6% of ωB97M-V's).", "of_which_eV": {"spin–orbit": -0.05}}, "adiabatic_ionisation_energy": {"eV": {"ωB97M-V": 6.67, "PBE0-D3(BJ)": 6.82, "r²SCAN-D4": 6.88, "B2GP-PLYP-D3(BJ)": 6.74, "CCSD(T)": 6.86}, "agreement": "They agree on its sign, and span 0.21 eV (3% of ωB97M-V's).", "of_which_eV": {"zero-point": 0.01, "spin–orbit": 0.0}}, "the_ion's_relaxation_from_the_neutral's_structure_in_ωB97M-V_eV": -0.31, "the_orbital_that_is_emptied_in_ωB97M-V": {"percent_on": {"Mo 4d": 49, "Mo 5s": 44}, "rms_radius_Å": 1.6, "without_that_electron_it_is_a": "quintet"}}, "attachment": {"vertical_electron_affinity": {"eV": {"ωB97M-V": 0.32, "PBE0-D3(BJ)": 0.3, "r²SCAN-D4": 0.26, "B2GP-PLYP-D3(BJ)": 0.23, "CCSD(T)": 0.37}, "agreement": "They agree on its sign, and span 0.14 eV (44% of ωB97M-V's).", "of_which_eV": {"spin–orbit": 0.0}}, "adiabatic_electron_affinity": {"the_ion_is": "rearranged", "eV": {"ωB97M-V": 2.54, "PBE0-D3(BJ)": 2.28, "r²SCAN-D4": 2.33, "B2GP-PLYP-D3(BJ)": 2.47, "CCSD(T)": 2.55}, "agreement": "They agree on its sign, and span 0.27 eV (11% of ωB97M-V's).", "of_which_eV": {"zero-point": 0.14, "spin–orbit": 0.0}}, "anion's_vertical_detachment_energy": {"the_ion_is": "rearranged", "eV": {"ωB97M-V": 3.21, "PBE0-D3(BJ)": 3.21, "r²SCAN-D4": 3.15, "B2GP-PLYP-D3(BJ)": 3.17, "CCSD(T)": 3.23}, "agreement": "They agree on its sign, and span 0.08 eV (2% of ωB97M-V's).", "of_which_eV": {"spin–orbit": 0.0}}, "the_ion's_relaxation_from_the_neutral's_structure_in_ωB97M-V_eV": -2.07, "the_extra_electron's_orbital_in_the_relaxed_anion_in_ωB97M-V": {"percent_on": {"Mo 4d": 74, "Cl 3p": 9, "N 2p": 7}, "rms_radius_Å": 1.7, "without_that_electron_it_is_a": "quartet"}, "notes": ["MoCl(NCMe)⁻ has 1 stretched or broken Mo–N bond (3.32 Å), 1 stretched or broken C–C bond (3.10 Å) and 2 new Mo–C contacts at a bonding distance (2.14, 2.16 Å).", "A spectrum is unlikely to show the adiabatic value, since that form is so unlike the neutral, and a barrier may lie between them.", "In ωB97M-V a quintet form of MoCl(NCMe)⁻ with no acetonitrile split lies 1.04 eV higher at 0 K, and gives an affinity of 1.50 eV."]}, "breaking": {"a_threshold_is": "The least energy that an electron has to bring, for two parts at rest in their lowest forms. An ion can appear later than that, since no barrier or rate of breaking is calculated, and attachment happens only at the molecule's resonances, which aren't calculated either. A negative threshold means that the step gives out energy. To break a bond into neutrals or an ion pair, an electron usually has to excite the molecule first, which can take several eV more than the energy given. Only the breaks that are listed were calculated, and another, such as one within a ligand or the loss of H2 or HX, may need less.", "breaks": [{"parts": [{"species": "Mo(NCMe)", "name": "(acetonitrile)molybdenum", "spins": {"Mo(NCMe)": "quintet", "Mo(NCMe)⁺": "sextet", "Mo(NCMe)⁻": "sextet"}, "in_ωB97M-V_eV": {"adiabatic ionisation energy, to Mo(NCMe)⁺ (rearranged)": 5.4, "adiabatic electron affinity, to Mo(NCMe)⁻ (rearranged)": 2.38}, "notes": ["Mo(NCMe) has 1 further Mo–C contact at a bonding distance (2.03 Å).", "Mo(NCMe)⁺ has 1 stretched or broken Mo–C bond (3.28 Å).", "In the search's def2-SVP, the lowest form with the neutral's bonds is a quartet 1.4 eV higher, which may not be a minimum.", "Mo(NCMe)⁻ has 1 stretched or broken Mo–N bond (3.40 Å), 1 stretched or broken C–C bond (4.50 Å) and 1 new Mo–C contact at a bonding distance (2.27 Å).", "In ωB97M-V a sextet form of Mo(NCMe)⁻ with no acetonitrile split lies 1.76 eV higher at 0 K, and gives an affinity of 0.62 eV."]}, {"species": "Cl", "name": "chlorine atom", "spins": {"Cl": "doublet", "Cl⁺": "triplet", "Cl⁻": "singlet"}, "in_ωB97M-V_eV": {"adiabatic ionisation energy": 12.99, "adiabatic electron affinity": 3.59}}], "thresholds": [{"bond dissociation energy at 0 K": "MoCl(NCMe) → Mo(NCMe) + Cl", "eV": {"ωB97M-V": 4.59, "PBE0-D3(BJ)": 4.5, "r²SCAN-D4": 4.51, "B2GP-PLYP-D3(BJ)": 4.57, "CCSD(T)": 4.53}, "agreement": "They agree on its sign, and span 0.09 eV (2% of ωB97M-V's).", "of_which_eV": {"zero-point": -0.04, "spin–orbit": -0.04}}, {"dissociative ionisation": "e⁻ + MoCl(NCMe) → Mo(NCMe)⁺ (rearranged) + Cl + 2 e⁻", "eV": {"ωB97M-V": 9.99, "PBE0-D3(BJ)": 10.15, "r²SCAN-D4": 10.32, "B2GP-PLYP-D3(BJ)": 10.08, "CCSD(T)": 10.12}, "agreement": "They agree on its sign, and span 0.33 eV (3% of ωB97M-V's).", "of_which_eV": {"zero-point": -0.03, "spin–orbit": -0.04}, "dissociation_energy_of_MoCl(NCMe)⁺_into_these_in_ωB97M-V_eV": 3.32}, {"dissociative ionisation": "e⁻ + MoCl(NCMe) → Mo(NCMe) + Cl⁺ + 2 e⁻", "eV": {"ωB97M-V": 17.57, "PBE0-D3(BJ)": 17.47, "r²SCAN-D4": 17.54, "B2GP-PLYP-D3(BJ)": 17.46, "CCSD(T)": 17.43}, "agreement": "They agree on its sign, and span 0.14 eV (1% of ωB97M-V's).", "of_which_eV": {"zero-point": -0.04, "spin–orbit": -0.01}, "dissociation_energy_of_MoCl(NCMe)⁺_into_these_in_ωB97M-V_eV": 10.9}, {"dissociative attachment": "e⁻ + MoCl(NCMe) → Mo(NCMe)⁻ (rearranged) + Cl", "eV": {"ωB97M-V": 2.21, "PBE0-D3(BJ)": 2.42, "r²SCAN-D4": 2.46, "B2GP-PLYP-D3(BJ)": 2.27, "CCSD(T)": 2.11}, "agreement": "They agree on its sign, and span 0.35 eV (16% of ωB97M-V's).", "of_which_eV": {"zero-point": -0.21, "spin–orbit": -0.04}, "dissociation_energy_of_MoCl(NCMe)⁻_into_these_in_ωB97M-V_eV": 4.75}, {"dissociative attachment": "e⁻ + MoCl(NCMe) → Mo(NCMe) + Cl⁻", "eV": {"ωB97M-V": 1.0, "PBE0-D3(BJ)": 0.98, "r²SCAN-D4": 0.94, "B2GP-PLYP-D3(BJ)": 1.06, "CCSD(T)": 1.01}, "agreement": "They agree on its sign, and span 0.12 eV (12% of ωB97M-V's).", "of_which_eV": {"zero-point": -0.04, "spin–orbit": 0.0}, "dissociation_energy_of_MoCl(NCMe)⁻_into_these_in_ωB97M-V_eV": 3.54}, {"ion pair": "e⁻ + MoCl(NCMe) → Mo(NCMe)⁺ (rearranged) + Cl⁻ + e⁻", "eV": {"ωB97M-V": 6.41, "PBE0-D3(BJ)": 6.63, "r²SCAN-D4": 6.75, "B2GP-PLYP-D3(BJ)": 6.57, "CCSD(T)": 6.6}, "agreement": "They agree on its sign, and span 0.34 eV (5% of ωB97M-V's).", "of_which_eV": {"zero-point": -0.03, "spin–orbit": 0.0}}]}, {"parts": [{"species": "MoCl", "name": "molybdenum monochloride", "spins": {"MoCl": "sextet", "MoCl⁺": "quintet", "MoCl⁻": "septet"}, "in_ωB97M-V_eV": {"adiabatic ionisation energy": 7.99, "adiabatic electron affinity": 1.12}}, {"species": "MeCN", "name": "acetonitrile", "spins": {"MeCN": "singlet", "MeCN⁺": "doublet"}, "in_ωB97M-V_eV": {"adiabatic ionisation energy": 11.86}, "notes": ["No form of MeCN⁻ was found that holds its electron and lies less than 1 eV above MeCN, in ωB97X-D3(BJ) and without zero-point energy."]}], "thresholds": [{"bond dissociation energy at 0 K": "MoCl(NCMe) → MoCl + MeCN", "eV": {"ωB97M-V": 1.32, "PBE0-D3(BJ)": 1.48, "r²SCAN-D4": 1.53, "B2GP-PLYP-D3(BJ)": 1.46, "CCSD(T)": 1.42}, "agreement": "They agree on its sign, and span 0.21 eV (16% of ωB97M-V's).", "of_which_eV": {"zero-point": -0.04, "spin–orbit": 0.0}}, {"dissociative ionisation": "e⁻ + MoCl(NCMe) → MoCl⁺ + MeCN + 2 e⁻", "eV": {"ωB97M-V": 9.31, "PBE0-D3(BJ)": 9.62, "r²SCAN-D4": 9.84, "B2GP-PLYP-D3(BJ)": 9.49, "CCSD(T)": 9.56}, "agreement": "They agree on its sign, and span 0.53 eV (6% of ωB97M-V's).", "of_which_eV": {"zero-point": -0.03, "spin–orbit": -0.05}, "dissociation_energy_of_MoCl(NCMe)⁺_into_these_in_ωB97M-V_eV": 2.64}, {"dissociative ionisation": "e⁻ + MoCl(NCMe) → MoCl + MeCN⁺ + 2 e⁻", "eV": {"ωB97M-V": 13.18, "PBE0-D3(BJ)": 13.27, "r²SCAN-D4": 13.2, "B2GP-PLYP-D3(BJ)": 13.52, "CCSD(T)": 13.56}, "agreement": "They agree on its sign, and span 0.38 eV (3% of ωB97M-V's).", "of_which_eV": {"zero-point": -0.18, "spin–orbit": 0.0}, "dissociation_energy_of_MoCl(NCMe)⁺_into_these_in_ωB97M-V_eV": 6.51}, {"dissociative attachment": "e⁻ + MoCl(NCMe) → MoCl⁻ + MeCN", "eV": {"ωB97M-V": 0.2, "PBE0-D3(BJ)": 0.35, "r²SCAN-D4": 0.35, "B2GP-PLYP-D3(BJ)": 0.38, "CCSD(T)": 0.19}, "agreement": "They agree on its sign, and span 0.19 eV (95% of ωB97M-V's).", "of_which_eV": {"zero-point": -0.05, "spin–orbit": 0.0}, "dissociation_energy_of_MoCl(NCMe)⁻_into_these_in_ωB97M-V_eV": 2.74}, {"ion pair": "e⁻ + MoCl(NCMe) → MoCl⁻ + MeCN⁺ + e⁻", "eV": {"ωB97M-V": 12.06, "PBE0-D3(BJ)": 12.13, "r²SCAN-D4": 12.03, "B2GP-PLYP-D3(BJ)": 12.44, "CCSD(T)": 12.33}, "agreement": "They agree on its sign, and span 0.41 eV (3% of ωB97M-V's).", "of_which_eV": {"zero-point": -0.19, "spin–orbit": 0.0}}]}], "notes": ["In ωB97M-V the lowest dissociative ionisation here is e⁻ + MoCl(NCMe) → MoCl⁺ + MeCN + 2 e⁻, at 9.31 eV. It's the lowest in the other methods too.", "In ωB97M-V the lowest dissociative attachment here is e⁻ + MoCl(NCMe) → MoCl⁻ + MeCN, at 0.20 eV. It's the lowest in the other methods too."]}, "structures": [{"species": "MoCl(NCMe)", "spin": "sextet", "⟨S²⟩_in_ωB97M-V": 8.76, "spins_relaxed": ["doublet", "quartet", "sextet"], "electronic_energies_of_other_low_spins_over_this_one_eV": {"quartet": {"ωB97M-V": 0.07, "PBE0-D3(BJ)": 0.07, "r²SCAN-D4": 0.04, "B2GP-PLYP-D3(BJ)": 0.01}, "doublet": {"ωB97M-V": 0.51, "PBE0-D3(BJ)": 0.6, "r²SCAN-D4": 0.51, "B2GP-PLYP-D3(BJ)": 0.47, "note": "This is a mixture of spins (⟨S²⟩ is 1.33 in ωB97M-V), so the pure doublet's gap may differ much."}}, "starts_relaxed": {"by the learned potential": 110, "by DFT": 15}, "in_ωB97X-D3(BJ)": {"parts": [{"part": "Mo", "count": 1, "Hirshfeld_charge_e": 0.24, "Hirshfeld_spin": 4.58}, {"part": "Cl", "count": 1, "distances_Å": {"Mo–Cl": 2.343}, "Hirshfeld_charge_e": -0.39, "Hirshfeld_spin": 0.14}, {"part": "NCMe", "count": 1, "distances_Å": {"Mo–N": 2.136}, "Hirshfeld_charge_e": 0.14, "Hirshfeld_spin": 0.28}], "angles_degrees": {"Cl–Mo–N": [180]}, "zero_point_energy_eV": 1.306, "harmonic_wavenumbers_cm⁻¹": "45 47 157 158 252 365 409 410 952 1060 1060 1418 1474 1474 2362 3083 3168 3168", "atoms_Å": "Mo 0.000 0.000 0.000; Cl -0.769 -0.609 2.127; C 1.584 1.216 -4.301; C 1.094 0.845 -2.981; N 0.707 0.552 -1.939; H 1.693 0.321 -4.917; H 2.554 1.708 -4.208; H 0.878 1.898 -4.778"}}, {"species": "MoCl(NCMe)⁺", "spin": "quintet", "⟨S²⟩_in_ωB97M-V": 6.01, "spins_relaxed": ["singlet", "triplet", "quintet", "septet"], "starts_relaxed": {"by the learned potential": 82, "by DFT": 11}, "in_ωB97X-D3(BJ)": {"parts": [{"part": "Mo", "count": 1, "Hirshfeld_charge_e": 0.79, "Hirshfeld_spin": 3.67}, {"part": "Cl", "count": 1, "distances_Å": {"Mo–Cl": 2.222}, "Hirshfeld_charge_e": -0.14, "Hirshfeld_spin": 0.17}, {"part": "NCMe", "count": 1, "distances_Å": {"Mo–N": 2.083}, "Hirshfeld_charge_e": 0.36, "Hirshfeld_spin": 0.15}], "angles_degrees": {"Cl–Mo–N": [110]}, "zero_point_energy_eV": 1.314, "harmonic_wavenumbers_cm⁻¹": "46 53 125 148 312 426 430 443 963 1054 1056 1409 1454 1454 2405 3080 3171 3172", "atoms_Å": "Mo 0.000 0.000 0.000; Cl 1.051 -0.453 1.904; C 2.954 2.453 -2.668; C 1.999 1.695 -1.882; N 1.246 1.097 -1.258; H 3.766 1.791 -2.978; H 3.351 3.267 -2.058; H 2.451 2.860 -3.548"}}, {"species": "MoCl(NCMe)⁻", "spin": "quintet", "⟨S²⟩_in_ωB97M-V": 6.02, "spins_relaxed": ["singlet", "triplet", "quintet", "septet"], "starts_relaxed": {"by the learned potential": 82, "by DFT": 23}, "in_ωB97X-D3(BJ)": {"parts": [{"part": "Mo", "count": 1, "Hirshfeld_charge_e": 0.35, "Hirshfeld_spin": 3.57}, {"part": "Cl", "count": 1, "distances_Å": {"Mo–Cl": 2.422}, "Hirshfeld_charge_e": -0.45, "Hirshfeld_spin": 0.12}, {"part": "NCMe", "count": 1, "distances_Å": {"Mo–N": 3.318}, "Hirshfeld_charge_e": -0.9, "Hirshfeld_spin": 0.32}], "angles_degrees": {"Cl–Mo–N": [155]}, "zero_point_energy_eV": 1.162, "harmonic_wavenumbers_cm⁻¹": "58 62 76 95 293 294 324 365 518 575 625 1187 1448 1452 2212 3003 3076 3085", "atoms_Å": "Mo 0.000 0.000 0.000; Cl -0.670 2.326 0.097; C -0.566 -1.038 1.789; C 0.876 -1.777 -0.852; N 1.368 -2.693 -1.373; H -1.038 -0.347 2.501; H 0.302 -1.500 2.277; H -1.278 -1.843 1.566"}}], "notes_on_the_results": {"doubts": ["ωB97M-V is 0.37 eV from CCSD(T) for e⁻ + MoCl(NCMe) → MoCl + MeCN⁺ + 2 e⁻, so the main value is unsure.", "The quartet of MoCl(NCMe) lies too close to its sextet to be sure of its spin.", "The quintet of MoCl⁻ lies too close to its septet to be sure of its spin.", "In the reference determinant of CCSD(T), MoCl(NCMe)⁻ at the neutral's structure is a mixture of spins (⟨S²⟩ is 6.82, against 6.00 for a pure quintet), which makes CCSD(T) and B2GP-PLYP-D3(BJ) less sure.", "In B2GP-PLYP-D3(BJ), MoCl(NCMe)⁻ at the neutral's structure slid away from the electronic state that it started in."]}, "run_times": ["search over shapes, conformers and spins, with the learned potential OrbMol-v2, 2 runs (7 to 8 atoms): 72 to 76 s each on 4 vCPUs (AMD EPYC).", "ωB97X-D3(BJ) relaxations of a neutral species, with its vibrations, and its single points in four functionals and with spin–orbit coupling, and its ions at that structure, its Hartree–Fock orbitals and its dipole in small fields, in PySCF, 5 runs (1 to 8 atoms): 20 to 2,213 s each on 4 vCPUs (AMD EPYC, Intel Xeon).", "CCSD(T) in a quadruple-zeta basis, in PySCF, 8 runs (8 atoms): 674 to 1,516 s each on 16 vCPUs (AMD EPYC, Intel Xeon).", "search over the ions' shapes, conformers and spins, with the learned potential OrbMol-v2, 3 runs (6 to 8 atoms): 21 to 91 s each on 4 vCPUs (AMD EPYC, Intel Xeon).", "ωB97X-D3(BJ) relaxations of a cation, with its vibrations, and its single points in four functionals and with spin–orbit coupling, in PySCF, 5 runs (1 to 8 atoms): 14 to 1,138 s each on 4 vCPUs (AMD EPYC).", "ωB97X-D3(BJ) relaxations of an anion, with its vibrations, and its single points in four functionals and with spin–orbit coupling, in PySCF, 7 runs (1 to 8 atoms): 13 to 1,842 s each on 4 vCPUs (AMD EPYC).", "CCSD(T) in a quadruple-zeta basis, in PySCF, 11 runs (2 to 7 atoms): 37 to 752 s each on 8 vCPUs (AMD EPYC, Intel Xeon).", "CCSD(T) in a quadruple-zeta basis, in PySCF, 5 runs (1 to 6 atoms): 6 to 49 s each on 4 vCPUs (AMD EPYC, Intel Xeon).", "ωB97X-D3(BJ) relaxations of an anion, in PySCF (6 atoms): 135 s on 4 vCPUs (AMD EPYC)."]}